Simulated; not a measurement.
{"formula": "Sc3MgPt4", "space_group": "P4/mmm", "property": "electric field gradients and quadrupole couplings", "method": {"name": "r²SCAN", "program": "dft", "known_error": "These runs use's own PAW data, which differ from the ground state's."}, "notes": ["The gradients are for atoms at rest. Vzz is the tensor's principal value of largest size. A coupling is the size of eQVzz/h, for the isotope's tabulated quadrupole moment Q (Stone, IAEA, INDC(NDS)-0833, 2021). A site's number counts its element's sites in the structure's order.", "Spin–orbit coupling is left out, which can move the gradients at and beside Pt. In our tests it moved some heavy elements' by next to nothing, and Bi's in Bi₂Se₃ by over half.", "We haven't compared a gradient at Pt with measurement, so the known error doesn't cover it."], "caution": "Some of these results are doubtful; see the notes after them.", "values": {"sites": {"Sc1": {"Vzz_1e21_V_per_m2": -0.06, "asymmetry": 0.0, "isotope": "45Sc", "quadrupole_coupling_size_MHz": 0.34, "highest_NQR_line_MHz": 0.073}, "Sc2": {"Vzz_1e21_V_per_m2": null}, "Sc3": {"Vzz_1e21_V_per_m2": 0.34, "asymmetry": 0.0, "isotope": "45Sc", "quadrupole_coupling_size_MHz": 1.8, "highest_NQR_line_MHz": 0.386}, "Mg": {"Vzz_1e21_V_per_m2": 0.08, "asymmetry": 0.0, "isotope": "25Mg", "quadrupole_coupling_size_MHz": 0.365, "highest_NQR_line_MHz": 0.11}, "Pt": {"Vzz_1e21_V_per_m2": 3.97, "asymmetry": 0.7, "Vzz_axis": "at right angles to c"}}}, "structure": {"cell": {"a": 4.605, "c": 6.489}, "sites": [["Sc", "1a", 0, 0, 0], ["Sc", "1b", 0, 0, 0.5], ["Sc", "1c", 0.5, 0.5, 0], ["Mg", "1d", 0.5, 0.5, 0.5], ["Pt", "4i", 0, 0.5, 0.2489]], "relaxed_in": "r²SCAN", "starting_structure": "a calculated one from the Alexandria database"}, "ground_state": {"method": "r²SCAN", "program": "dft", "energy_above_hull_meV_per_atom": 11, "magnetic_order": "none"}, "notes_on_the_results": {"notes": ["In 10²¹ V/m², Vzz comes out as −0.21 (asymmetry 0.00) at Sc2. That isn't given as a value, since it changes much with the k-points.", "At Pt, a coarser mesh of k-points changes the gradient by 6%.", "By Löwdin's projections in the DFT code, Pt's d orbitals hold 9.12 electrons, and dxy + dx²−y² − (dxz + dyz)/2 − dz² is +0.05, with z along the axis of Vzz. These counts move charge from anions to cations, so they compare only between sites with like neighbours, and to about 0.03 electron. A positive imbalance makes Vzz more positive, but uneven p orbitals, which aren't counted, often outweigh it.", "The gradient at Pt is what is left of large parts that cancel.", "At Sc1, Sc3 and Mg, a coarser mesh of k-points may change the gradient by up to a quarter, or by 0.04 × 10²¹ V/m² where it is small."]}, "run_times": {"this_property": ["r²SCAN single point with electric field gradients (8 atoms, 2,916 k-points): 50 s on 4 vCPUs (Intel Xeon).", "r²SCAN single point with electric field gradients on a coarser k-mesh as a check (8 atoms, 1,372 k-points): 55 s on 4 vCPUs (Intel Xeon).", "r²SCAN single point (8 atoms, 640 k-points): 19 s on 4 vCPUs (AMD EPYC).", "Together these used 8.3 vCPU-minutes."]}}